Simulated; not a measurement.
{"formula": "Zr2Ni2InSb", "space_group": "Pm", "property": "refractive index and optical absorption", "method": {"name": "r²SCAN by independent particles, moved to HSE06's gap, without excitons, local fields, phonons or spin–orbit coupling", "program": "dft", "known_error": "In our tests on 54 crystals with direct gaps over 1.2 eV, it missed the refractive index measured below the gap by 3% on average, while Abbe numbers were about a quarter too high, and absorption near the edge was often only half the measured."}, "notes": ["If p, d or f levels of Sb form a band edge, spin–orbit coupling mixes them, which can brighten a weak or forbidden transition, though not one that parity forbids, and can shrink the spread between polarisations.", "The onsets share the error of HSE06's gap. In our tests on eight compounds of Cr, Fe, Co or Ni without moments, HSE06's gap was always wider than the measured one, by 0.5 to 2.3 eV, about as much as it lay above plain r²SCAN's.", "The remaining notes are on the crystal's structure and ground state.", "In an intermetallic compound, boride, carbide or silicide of a transition metal, the gap in r²SCAN can be too wide as well as too narrow."], "caution": "The crystal's structure or ground state is in some doubt; see the notes after the results.", "values": {"refractive_index_at_long_wavelengths": 4.76, "electronic_permittivity": 22.7, "refractive_index_at_589_nm": 4.51, "refractive_index_at_589_nm_by_polarisation": {"at 13° from a": 4.39, "along b": 4.58, "at 32° from c": 4.56}, "birefringence_at_long_wavelengths": 0.037, "birefringence_at_589_nm": 0.19, "abbe_number": null, "onset_of_direct_absorption_at_1_per_μm_eV": 0.52, "onset_above_band_gap_eV": 0.16, "onset_of_direct_absorption_at_10_per_μm_eV": 1.19, "direct_absorption_at_589_nm_per_μm": 43, "efficiency_of_an_ideal_solar_cell_0.5_μm_thick_by_direct_absorption_percent": 7.1}, "structure": {"cell": {"a": 10.586, "b": 4.327, "c": 10.586, "beta": 109.49}, "sites": [["Zr", "1a", 0, 0, 0], ["Zr", "1a", 0.2359, 0, 0.7529], ["Zr", "1a", 0.4903, 0, 0.4993], ["Zr", "1a", 0.7424, 0, 0.2448], ["Zr", "1b", 0.1195, 0.5, 0.3766], ["Zr", "1b", 0.3633, 0.5, 0.1222], ["Zr", "1b", 0.6144, 0.5, 0.8781], ["Zr", "1b", 0.8707, 0.5, 0.6198], ["Ni", "1a", 0.2496, 0, 0.5067], ["Ni", "1a", 0.4988, 0, 0.257], ["Ni", "1a", 0.7463, 0, 0.9983], ["Ni", "1a", 0.9857, 0, 0.7461], ["Ni", "1b", 0.1152, 0.5, 0.1258], ["Ni", "1b", 0.3673, 0.5, 0.872], ["Ni", "1b", 0.6157, 0.5, 0.6239], ["Ni", "1b", 0.8617, 0.5, 0.3655], ["In", "1a", 0.2433, 0, 0.2517], ["In", "1a", 0.49, 0, 0.0003], ["In", "1a", 0.9923, 0, 0.4958], ["In", "1b", 0.1145, 0.5, 0.8731], ["Sb", "1a", 0.744, 0, 0.7498], ["Sb", "1b", 0.366, 0.5, 0.6285], ["Sb", "1b", 0.6173, 0.5, 0.3726], ["Sb", "1b", 0.8713, 0.5, 0.1226]], "relaxed_in": "r²SCAN", "starting_structure": "a calculated one from the Open Quantum Materials Database"}, "ground_state": {"method": "r²SCAN", "program": "dft", "energy_above_hull_meV_per_atom": 18, "magnetic_order": "none"}, "notes_on_the_results": {"notes": ["The least direct gap is 0.35 eV, as in HSE06. That is also its band gap.", "The transition across r²SCAN's least direct gap, at Γ, is weak: its Kane energy 2|p|²/m is 0.06 eV, as a mean over polarisations. The first transition at that point whose mean Kane energy is 1 eV or more lies 1.80 eV higher.", "Some polarisation reaches 1 per μm at 0.42 eV, and at 0.65 eV all of them do, a spread of 0.23 eV. The first polarisation lies along b and the last at 7° from a, 90° apart.", "Up to 7 eV, the mean ε₂, smoothed by 0.1 eV, has a peak of 22 at 3.1 eV.", "Light of 589 nm lies above the direct gap, so the index there is the real part of a complex one, which we haven't tested and which can change fast with the wavelength. The mean index doesn't rise from 656 nm to 486, where it is 4.66 and 4.38, so it has no Abbe number.", "Sunlight (AM1.5G) offers 67.6 mA/cm² above the band gap of 0.35 eV, of which a film 500 nm thick on a mirror, with no reflection at its front, absorbs 64.9. With only the radiative loss of a perfect absorber with that gap, a film's efficiency would be 7.1%.", "The remaining notes are on the crystal's structure and ground state.", "The crystal lies 18 meV per atom above another structure of this formula, one from OQMD in space group I-42d.", "The ground state's band edges weren't searched for again with spin–orbit coupling, so its gap with that may be too wide."]}, "run_times": {"this_property": ["HSE06 single point with band energies (24 atoms, 48 k-points, bands at 6 k-points): 1.8 min on 32 vCPUs (Intel Xeon).", "r²SCAN single point with independent-particle optics (24 atoms, 72 k-points, 36-point k-mesh for the optics, 345 bands, k·p interpolation between the k-points): 55 s on 16 vCPUs (AMD EPYC).", "r²SCAN single point with independent-particle optics (24 atoms, 72 k-points, 1 k-point for the optics, 109 empty bands): 1.9 min on 16 vCPUs (Intel Xeon).", "Together these used 1.7 vCPU-hours."]}}